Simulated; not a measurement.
{"formula": "Cu3Mg(OH)6Cl2", "space_group": "P-3m1", "property": "sound speeds, the Debye temperature, and rough estimates of the thermal conductivity", "method": {"name": "Christoffel's equation for sound, starting from the crystal as relaxed in SCAN", "program": "VASP 6.6.1", "run_in": "SCAN", "by_quantity": ["Debye temperature, longitudinal speed of sound, transverse speed of sound: SCAN, from the elastic constants"], "in_general": "The elastic constants, from strained cells in the ground state's own method, give the speeds and the Debye temperature. Cahill's model gives the conductivity of a glass, and Slack's formula a rough one for the crystal, with no scattering calculated and the anharmonicity guessed from Poisson's ratio. In our test on 51 measured crystals, with r²SCAN's elastic constants, Slack's was typically off by a factor of 2.6, either way. The ground state's own program gives the stresses. Our own scripts fit the elastic constants to them, and apply the published formulas.", "caveats": ["SCAN has no long-range dispersion forces, so any speed that rests on contacts between neutral layers, chains or molecules is unsure."]}, "notes": ["SCAN has no long-range dispersion forces, so any speed that rests on contacts between neutral layers, chains or molecules is unsure."], "structure": {"cell": {"a": 6.206, "c": 5.76}, "sites": [["Cu", "3e", 0.5, 0, 0], ["Mg", "1a", 0, 0, 0], ["O", "6i", 0.1758, 0.8242, 0.1557], ["H", "6i", 0.2002, 0.7998, 0.3184], ["Cl", "2d", "1/3", "2/3", 0.6256]], "relaxed_in": "SCAN", "starting_structure": "a measured one from the Crystallography Open Database"}, "values": {"longitudinal_sound_speed_of_a_polycrystal_in_km/s": 5.08, "shear_sound_speed_of_a_polycrystal_in_km/s": 2.92, "Debye_mean_of_the_sound_speeds_in_km/s": 3.19, "highest_sound_speed_in_any_direction_in_km/s": 5.83, "lowest_sound_speed_in_any_direction_in_km/s": 2.49, "acoustic_impedance_of_a_polycrystal_in_MRayl": 17.0, "Debye_temperature_from_the_elastic_constants_in_K": 431, "least_lattice_thermal_conductivity_at_300_K_by_Cahill's_model_in_W/(m_K)": 1.1, "lattice_thermal_conductivity_at_300_K_by_Slack's_formula_in_W/(m_K)": 2.5}, "notes_on_the_results": {"notes": ["Sound, from the elastic constants by VASP's SCAN: in a polycrystal 5.08 km/s lengthwise and 2.92 in shear, from a bulk modulus of 48.6 GPa, a shear modulus of 28.5 GPa and a density of 3.35 g/cm³. Its acoustic impedance is 17.0 MRayl.", "The three waves' speeds in km/s are 5.83, 3.38 and 2.49 along a; 4.37, 2.49 and 2.49 along c. Over all directions they range from 2.49 to 5.83.", "Debye temperature: 431 K, from a mean speed of 3.19 km/s, which is over the single crystal's directions and weights the slowest waves most.", "Cahill's model gives 1.10 W/(m K) at 300 K for the conductivity that its lattice would have as a glass, which is roughly the least that it could have.", "Slack's formula gives 2.5 W/(m K) at 300 K, for 18 atoms in the primitive cell and a Grüneisen parameter of 1.52, which is only guessed from Poisson's ratio, 0.25. No scattering of phonons was calculated."]}, "run_times": {"this_calculation": ["The learned potential PET-OMat, finite-difference Hessian to precondition DFT's relaxation, 5 runs (18 atoms): 12 to 13 s each on 4 vCPUs (AMD EPYC), summing to 64 s.", "VASP, SCAN relaxation in a fixed cell for the elastic constants, 5 runs (18 atoms, 5×5×5 k-mesh, spin-polarised): from 6.8 min (1 step) to 24 min (4 steps) on 16 vCPUs (AMD EPYC), summing to 77 min.", "Together these used 21 vCPU-hours."]}}